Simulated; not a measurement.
{"material": "amorphous Sn₇₂Ge₁₉In₉ oxide", "family": "amorphous oxide semiconductors", "design": {"base": "Sn", "second": "Ge", "second_percent": 19, "third": "In", "third_percent": 9, "fourth": null, "fourth_percent": 0}, "nominal_atomic_percent": {"Ge": 6.43, "In": 3.05, "O": 66.16, "Sn": 24.37}, "method": "One cell of this glass, which learned potentials quenched from the melt and DFT then relaxed. One cell's values scatter about the glass's. Springs kept the hot anions from pairing. So fast a quench leaves more disorder than a real glass has, and the composition may really crystallise or unmix. VASP then calculated the cells in r²SCAN+rVV10 at one k-point, without spin. A cell counts as relaxed if no force is over 0.15 eV/Å. A learned potential proposes how the ions follow a strain or a field, and directions in which it slides are pinned. That can leave one cell's modulus a fifth too high. The moduli are Voigt's averages, an upper bound. Neighbours are counted within 1.32 times the cation's usual distance to its three nearest anions, and their means are over the cations. The mean bond length averages each kind of bond's median. The formation energy is from the elements' crystals and molecules, whose runs had their own cutoff and k-meshes, with no correction. The electrons' responses are plain r²SCAN's. ε∞ is from our DFT code, by perturbation theory on a 3×3×3 mesh, with the cells as VASP had relaxed them. The ions' part of κ is VASP's, with Born charges from a finite field at one k-point. The spectrum is VASP's, of independent electrons on a 3×3×3 mesh, with the empty bands raised by HSE06's shift. Tauc's line is fitted where α is 30,000 to 200,000 per cm, and no gap is given where it ends well below the cells' lowest transitions. The index is at 633 nm, from our DFT code's ε∞, with that spectrum's dispersion.", "check_against_measurements": {"summary": "Against measurements on dense films and bulk glasses of oxides and oxynitrides, this method's mean error, and its root-mean-square error in a change, were: density 1% low and 5% (45 cases); Young's modulus 18% low and 21% (29 cases); index 1% high and 3% (34 cases); dielectric constant κ 3% low and 37% (76 cases); Tauc gap 13% low and 23% (31 cases, and 1 with no value). Over amorphous materials of all sorts, they were 1% high and 2% for 50 bond lengths, and 1% high and 13% for 53 coordination numbers. No formation energy or thermal conductivity was compared. Those cases had ε∞ from VASP's finite field at one k-point, so the index and κ with our DFT code's ε∞ haven't been compared with measurements.", "properties": {"density": {"bar": "met", "least_change_taken_as_resolved": "12%"}, "Young's modulus": {"bar": "missed, with an error in a change of 21% (23% among films), against a bar of 11% and 64% for predicting no change", "least_change_taken_as_resolved": "26%"}, "refractive index": {"bar": "missed, with an error in a change of 4.1% among films, against a bar of 3.5% and 19% for predicting no change", "least_change_taken_as_resolved": "7%"}, "dielectric constant κ": {"bar": "missed, with an error in a change of 37% (45% among films), against a bar of 15% and 90% for predicting no change", "least_change_taken_as_resolved": "57%"}, "mean bond length": {"bar": "missed, with an error in a change of 2.7% among films, against a bar of 2% and 22% for predicting no change", "least_change_taken_as_resolved": "4%"}, "mean coordination number": {"bar": "missed, with an error in a change of 13% (15% among films), against a bar of 10% and 69% for predicting no change", "least_change_taken_as_resolved": "17%"}}}, "atoms_in_the_cell": {"Ge": 7, "In": 2, "O": 67, "Sn": 25}, "density_g_per_cm3": 6.074, "youngs_modulus_gpa": 92.618, "mean_coordination": 5.618, "mean_bond_length_angstrom": 2.02, "formation_energy_ev_per_atom": -1.716, "static_dielectric_constant": 14.284, "refractive_index": 2.072, "bulk_modulus_gpa": 79.075, "shear_modulus_gpa": 35.492, "electronic_dielectric_constant": 4.084, "hse06_gap_between_levels_at_gamma_ev": 2.213, "failures": [], "structure_from_the_learned_potential": {"cubic_cell_side_angstrom": 10.963, "positions_angstrom": {"Ge": [[1.957, 5.269, 5.752], [1.17, 6.841, 0.623], [7.299, 10.469, 6.276], [1.638, 9.917, 2.028], [4.795, 10.076, 2.987], [6.468, 0.684, 8.729], [5.6, 7.852, 4.904]], "In": [[7.471, 6.071, 3.167], [1.835, 4.018, 2.478]], "O": [[8.164, 4.175, 3.633], [9.689, 6.257, 2.951], [0.85, 4.376, 6.833], [7.684, 7.266, 1.528], [3.55, 4.75, 5.383], [4.906, 3.48, 7.914], [3.394, 9.529, 2.094], [2.431, 2.232, 6.404], [2.249, 7.778, 10.494], [4.433, 0.525, 4.016], [2.761, 5.546, 8.248], [6.207, 9.075, 6.361], [5.615, 5.96, 8.761], [3.819, 1.985, 9.959], [4.167, 4.32, 2.269], [8.801, 9.967, 5.605], [10.815, 1.735, 10.872], [7.23, 4.425, 7.017], [2.746, 2.405, 3.632], [1.775, 10.54, 0.285], [7.544, 8.173, 9.754], [2.22, 2.954, 0.778], [10.712, 3.377, 2.49], [0.744, 8.39, 1.703], [6.396, 0.118, 10.357], [1.1, 4.648, 4.293], [3.866, 8.337, 4.827], [8.476, 7.449, 7.456], [10.594, 9.229, 9.3], [6.042, 9.084, 3.673], [6.923, 1.089, 5.723], [2.212, 6.214, 2.014], [5.397, 6.429, 3.517], [1.482, 6.889, 5.64], [1.112, 5.216, 10.844], [6.687, 2.074, 2.856], [7.502, 7.313, 4.834], [9.107, 1.116, 3.588], [5.066, 0.644, 7.746], [1.636, 10.104, 3.889], [5.824, 3.385, 4.873], [10.302, 7.047, 0.225], [5.475, 6.699, 6.355], [9.753, 8.824, 3.654], [2.76, 10.54, 6.338], [9.563, 3.215, 5.65], [4.004, 5.515, 10.916], [2.129, 0.327, 8.825], [10.248, 1.021, 7.942], [8.253, 5.325, 9.303], [9.728, 5.924, 5.673], [10.616, 6.262, 8.399], [5.072, 7.83, 0.729], [0.456, 1.181, 5.195], [1.589, 2.834, 8.843], [6.115, 3.426, 10.872], [5.975, 10.487, 1.683], [8.437, 1.834, 0.473], [8.651, 9.613, 0.938], [7.611, 10.545, 8.015], [4.889, 8.477, 8.955], [4.595, 1.85, 1.443], [10.091, 3.614, 8.452], [0.139, 0.095, 2.315], [7.464, 2.219, 8.827], [2.382, 8.279, 7.978], [0.13, 9.082, 5.851]], "Sn": [[1.025, 4.815, 8.906], [9.965, 1.655, 1.813], [6.454, 7.733, 8.003], [9.566, 8.056, 1.847], [2.232, 8.677, 5.982], [1.818, 1.484, 10.458], [7.799, 2.424, 4.575], [4.741, 2.56, 3.368], [5.277, 4.689, 6.326], [2.486, 0.815, 4.865], [9.352, 7.94, 5.505], [9.095, 5.166, 7.437], [3.517, 1.848, 7.992], [9.465, 7.619, 9.397], [4.124, 3.512, 0.306], [4.249, 6.416, 1.845], [10.082, 4.624, 4.079], [1.573, 9.438, 9.351], [6.598, 4.207, 9.063], [3.767, 6.886, 9.307], [10.477, 10.557, 4.389], [6.492, 1.392, 0.949], [0.264, 2.381, 6.855], [9.392, 1.949, 9.46], [6.792, 8.873, 0.605]]}}, "structure_relaxed_by_dft": {"cubic_cell_side_angstrom": 10.931, "positions_angstrom": {"Ge": [[1.948, 5.247, 5.736], [1.148, 6.83, 0.638], [7.27, 10.443, 6.256], [1.642, 9.878, 2.028], [4.776, 10.005, 3.032], [6.44, 0.674, 8.704], [5.617, 7.832, 4.893]], "In": [[7.452, 6.06, 3.14], [1.81, 4.01, 2.458]], "O": [[8.132, 4.164, 3.62], [9.675, 6.239, 2.917], [0.834, 4.367, 6.826], [7.647, 7.264, 1.512], [3.539, 4.716, 5.356], [4.887, 3.477, 7.896], [3.393, 9.466, 2.088], [2.425, 2.241, 6.376], [2.23, 7.753, 10.46], [4.42, 0.524, 4.017], [2.752, 5.535, 8.232], [6.182, 9.046, 6.35], [5.61, 5.964, 8.758], [3.83, 1.957, 9.932], [4.174, 4.312, 2.263], [8.773, 9.94, 5.592], [10.789, 1.705, 10.83], [7.216, 4.42, 6.994], [2.723, 2.392, 3.597], [1.783, 10.496, 0.282], [7.523, 8.171, 9.731], [2.211, 2.944, 0.77], [10.661, 3.348, 2.471], [0.735, 8.358, 1.71], [6.36, 0.095, 10.332], [1.089, 4.607, 4.286], [3.89, 8.396, 4.763], [8.452, 7.44, 7.428], [10.559, 9.202, 9.27], [6.096, 9.07, 3.681], [6.899, 1.104, 5.726], [2.2, 6.201, 2.029], [5.382, 6.42, 3.518], [1.511, 6.877, 5.576], [1.085, 5.194, 10.843], [6.668, 2.065, 2.846], [7.499, 7.264, 4.833], [9.074, 1.1, 3.582], [5.046, 0.635, 7.706], [1.638, 10.064, 3.89], [5.805, 3.373, 4.862], [10.254, 7.038, 0.214], [5.435, 6.686, 6.342], [9.721, 8.796, 3.645], [2.767, 10.527, 6.325], [9.528, 3.211, 5.646], [3.979, 5.497, 10.884], [2.107, 0.329, 8.78], [10.219, 0.997, 7.893], [8.244, 5.334, 9.274], [9.722, 5.907, 5.652], [10.603, 6.244, 8.367], [5.052, 7.786, 0.709], [0.451, 1.179, 5.174], [1.603, 2.83, 8.831], [6.103, 3.415, 10.838], [5.932, 10.45, 1.696], [8.399, 1.804, 0.463], [8.619, 9.632, 0.959], [7.596, 10.506, 7.998], [4.87, 8.488, 8.944], [4.564, 1.841, 1.437], [10.053, 3.585, 8.454], [0.148, 0.087, 2.311], [7.437, 2.209, 8.798], [2.387, 8.257, 7.933], [0.138, 9.063, 5.854]], "Sn": [[1.027, 4.795, 8.903], [9.923, 1.621, 1.796], [6.433, 7.733, 7.991], [9.526, 8.053, 1.833], [2.236, 8.67, 5.934], [1.827, 1.465, 10.434], [7.776, 2.418, 4.561], [4.721, 2.557, 3.355], [5.263, 4.676, 6.304], [2.478, 0.82, 4.844], [9.341, 7.917, 5.498], [9.089, 5.133, 7.406], [3.501, 1.837, 7.965], [9.429, 7.587, 9.355], [4.115, 3.503, 0.297], [4.229, 6.402, 1.851], [10.048, 4.613, 4.055], [1.569, 9.407, 9.309], [6.588, 4.209, 9.042], [3.761, 6.879, 9.29], [10.435, 10.526, 4.384], [6.458, 1.37, 0.956], [0.266, 2.373, 6.826], [9.362, 1.903, 9.42], [6.756, 8.878, 0.596]]}}, "run_times": ["r²SCAN response to a field in our DFT code, 4 runs (100 to 101 atoms): 27 to 46 s each on one H100."]}